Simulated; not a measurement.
{"formula": "HgBeTe2", "space_group": "Pmc2_1", "property": "large polarons", "method": {"name": "r²SCAN+rVV10, by Fröhlich's model and Feynman's solution of it, from the band masses, the Born charges and the vibrations at Γ, with the response to a field in r²SCAN", "program": "dft", "known_error": "In our tests on six simple semiconductors and halides, the electrons' coupling lay within 20% of the value that follows from measurements in five (listed by Devreese, arXiv:cond-mat/0004497) and was half of it in CuCl (whose measured phonon we took from memory), and holes, edges of d or f bands and compounds of Pb, Bi or Po weren't tested."}, "notes": ["Spin–orbit coupling is left out. Where an edge is made of the levels of Hg or Te, other than s levels, it can change that carrier's mass severalfold, and the other values change with the mass.", "Masses are in electron masses, at the polar phonons' energy from each band edge, and α is the Fröhlich coupling. The model leaves out short-range forces, which can trap a carrier whatever its α.", "Here k is in the reciprocal vectors of the cell that is given.", "The remaining notes are on the crystal's structure and ground state.", "Without spin–orbit coupling, a narrow gap in r²SCAN+rVV10 of a compound of Sb, Te, Hg or Tl can be too wide as well as too narrow.", "With spin–orbit coupling a gap in r²SCAN+rVV10 is usually too narrow, so it needn't be nearer the real one than the gap without."], "caution": "Some of these results are doubtful; see the notes after them.", "structure": {"cell": {"a": 4.214, "b": 7.481, "c": 7.079}, "sites": [["Hg", "2a", 0, 0.1721, 0], ["Be", "2b", 0.5, 0.343, 0.4889], ["Te", "2a", 0, 0.19, 0.3944], ["Te", "2b", 0.5, 0.3668, 0.8352]], "relaxed_in": "r²SCAN+rVV10", "starting_structure": "a calculated one from the Alexandria database"}, "values": {"electron_frohlich_coupling": null, "electron_polaron_binding_meV": null, "electron_polaron_mass_m_e": null, "hole_frohlich_coupling": null, "hole_polaron_binding_meV": null, "hole_polaron_mass_m_e": null, "mean_longitudinal_polar_phonon_meV": null}, "ground_state": {"method": "r²SCAN+rVV10", "program": "dft", "energy_above_hull_meV_per_atom": 36, "magnetic_order": "none"}, "notes_on_the_results": {"notes": ["A polar vibration is so soft that the coupling depends on small errors in the forces. The lowest polar one lies at 29 cm⁻¹, and its kinetic energy is 67% Hg and 33% Te. Adding (2.5 meV)² to the square of each vibration's energy changes the coupling by more than our limit of 8%.", "ε∞ is 9.27 and ε₀ is 13.6, and 1/ε∞ − 1/ε₀, as a mean over directions, is 0.0344. The longitudinal polar modes that screen most lie between 5 and 55 meV. One mean stands for them only roughly. Of all this, only ε∞ counts as a value.", "Electrons, at a point near k = (0.5, 0.5, 0.42): the conductivity mass is 0.29, and α uses ⟨√m⟩² = 0.30. Summed over the polar modes, α is 0.62, and with a mean phonon of 16 meV the length √(ħ/2mω) is 28.4 Å. The polaron is bound by 9.7 meV, and its mass is 0.33. Another valley at the zone-boundary point k = (0.5, 0.5, 0), 0.14 eV further from the gap, is left out. None of these numbers for the electrons counts as a value, since they rest on that soft vibration.", "Holes, at Γ: the conductivity mass is 0.28, and α uses ⟨√m⟩² = 0.41. Summed over the polar modes, α is 0.66, and with a mean phonon of 16 meV the length √(ħ/2mω) is 24.0 Å. The polaron is bound by 10.8 meV, and its mass is 0.34. With the band's anisotropy, the coupling is taken to add to the polaron's mass as α = 1.07 would in a round band. By direction and band, the masses run from about 0.10 to 1.2 or more, so one mass stands for them only roughly. None of these numbers for the holes counts as a value, since they rest on that soft vibration.", "With so narrow a calculated gap, ε∞ and a light band's mass can be far off, and the polarons' values with them."]}, "run_times": {"this_property": ["r²SCAN+rVV10 finite-difference Γ-point phonons with their ground state (8 atoms, 108 k-points): 87 s on 16 vCPUs (Intel Xeon).", "r²SCAN DFPT permittivity and Born charges with their ground state (8 atoms, 108 k-points, 500-point k-mesh for the density and further k-points of its own for the field's response): 64 s on 16 vCPUs (AMD EPYC).", "r²SCAN+rVV10 single point with band energies (8 atoms, 108 k-points, bands at 106 k-points): 16 s on 16 vCPUs (Intel Xeon).", "r²SCAN+rVV10 single point with band energies, 5 runs (8 atoms, 108 k-points): from 16 s (bands at 11 k-points) to 30 s (bands at 56 k-points) on 4 vCPUs (Intel Xeon), summing to 1.7 min.", "Together these used 51 vCPU-minutes."]}}